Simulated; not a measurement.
{"formula": "Sr4O(SeO3)Se2", "space_group": "Pm", "property": "electric field gradients and quadrupole couplings", "method": {"name": "r²SCAN", "program": "dft", "known_error": "In our tests on 74 crystals, 83 quadrupole couplings of various elements lay typically 10% from the measured ones, and within 25% four times in five, though small ones can be far off."}, "notes": ["The gradients are for atoms at rest. Vzz is the tensor's principal value of largest size. A coupling is the size of eQVzz/h, for the isotope's tabulated quadrupole moment Q (Stone, IAEA, INDC(NDS)-0833, 2021). A site's number counts its element's sites in the structure's order.", "The remaining notes are on the crystal's structure and ground state.", "The gap in r²SCAN is typically 20 to 30% too narrow, by our tests."], "structure": {"cell": {"a": 4.202, "b": 9.215, "c": 6.625, "beta": 108.35}, "sites": [["Sr", "1a", 0, 0, 0], ["Sr", "1b", 0.0506, 0.5, 0.0975], ["Sr", "2c", 0.7482, 0.2758, 0.4988], ["O", "1a", 0.8819, 0, 0.5886], ["O", "1b", 0.6701, 0.5, 0.332], ["O", "2c", 0.1809, 0.1422, 0.3557], ["Se", "1a", 0.2561, 0, 0.5379], ["Se", "2c", 0.4516, 0.2586, 0.8931]], "relaxed_in": "r²SCAN", "starting_structure": "a calculated one from the Alexandria database"}, "values": {"sites": {"Sr1": {"Vzz_1e21_V_per_m2": 6.66, "asymmetry": 0.61, "isotope": "87Sr", "quadrupole_coupling_size_MHz": 49.1, "highest_NQR_line_MHz": 7.93}, "Sr2": {"Vzz_1e21_V_per_m2": -11.1, "asymmetry": 0.17, "isotope": "87Sr", "quadrupole_coupling_size_MHz": 81.7, "highest_NQR_line_MHz": 13.6}, "Sr3": {"Vzz_1e21_V_per_m2": -10.5, "asymmetry": 0.35, "isotope": "87Sr", "quadrupole_coupling_size_MHz": 77.8, "highest_NQR_line_MHz": 12.8}, "O1": {"Vzz_1e21_V_per_m2": 13.3, "asymmetry": 0.04, "Vzz_axis": "towards a neighbouring Se", "isotope": "17O", "quadrupole_coupling_size_MHz": 8.24, "highest_NQR_line_MHz": 2.47}, "O2": {"Vzz_1e21_V_per_m2": 3.66, "asymmetry": 0.74, "Vzz_axis": "along a", "isotope": "17O", "quadrupole_coupling_size_MHz": 2.27, "highest_NQR_line_MHz": 0.626}, "O3": {"Vzz_1e21_V_per_m2": 13.5, "asymmetry": 0.07, "Vzz_axis": "towards a neighbouring Se", "isotope": "17O", "quadrupole_coupling_size_MHz": 8.37, "highest_NQR_line_MHz": 2.51}, "Se1": {"Vzz_1e21_V_per_m2": -33.2, "asymmetry": 0.01}, "Se2": {"Vzz_1e21_V_per_m2": 3.34, "asymmetry": 0.27}}}, "ground_state": {"method": "r²SCAN", "program": "dft", "energy_above_hull_meV_per_atom": 116, "magnetic_order": "none"}, "notes_on_the_results": {"notes": ["By Löwdin's projections, O1's p orbital along the axis of Vzz holds 1.41 electrons, and the two across it 1.78 each on average; O2's p orbital along the axis of Vzz holds 1.63 electrons, and the two across it 1.69 each on average; O3's p orbital along the axis of Vzz holds 1.40 electrons, and the two across it 1.77 each on average. These counts move charge from anions to cations, so they compare only between sites with like neighbours, and to about 0.03 electron. In our tests such counts followed large changes of a gradient, but not always those of about 10%."]}, "run_times": {"this_property": ["r²SCAN single point with electric field gradients (11 atoms, 162 k-points): 30 s on 4 vCPUs (AMD EPYC).", "r²SCAN single point (11 atoms, 162 k-points): 44 s on 4 vCPUs (AMD EPYC).", "Together these used 4.9 vCPU-minutes."]}}